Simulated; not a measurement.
{"formula": "CrTe2", "space_group": "P-3m1", "property": "Bader charges", "method": {"name": "r²SCAN+rVV10, with Bader's analysis of the density", "program": "our DFT code", "known_error": "In our tests on over 100 crystals, our DFT code's and VASP's mean charges of an element differed by 0.01 e in the median, and by about 0.3 e at most, in perchlorates, where our DFT code's match a calculation with all the electrons."}, "notes": ["A Bader charge is not an oxidation state: in a salt it's usually smaller, and in an alloy it also counts how the atoms share the space.", "Our own script averages the atoms' charges, and gives any maximum of the density on a bond between two like atoms of a non-metal or metalloid to those atoms.", "Electrons between the atoms, as in an electride, count as an atom's unless the density has a maximum there.", "The values leave out spin–orbit coupling.", "The remaining notes are on the crystal's structure and ground state.", "r²SCAN+rVV10 can give a metal moments that are too large, or that the real one lacks, and can choose the wrong order.", "r²SCAN's large moments on Cr made several metals' volumes over 5% too large in our tests."], "caution": "The crystal's structure or ground state is in some doubt; see the notes after the results.", "values": {"mean_charges_e": {"Cr": 0.93, "Te": -0.46}, "mean_basin_volumes_Å3": {"Cr": 11.9, "Te": 33.0}}, "structure": {"cell": {"a": 3.837, "c": 6.116}, "sites": [["Cr", "1a", 0, 0, 0], ["Te", "2d", "1/3", "2/3", 0.2517]], "relaxed_in": "r²SCAN+rVV10", "starting_structure": "a calculated one from the Materials Project"}, "ground_state": {"method": "r²SCAN+rVV10", "program": "our DFT code", "energy_above_hull_meV_per_atom": 18, "magnetic_order": "ferromagnetic", "kind_of_order_is_decided_in_this_method": false}, "notes_on_the_results": {"notes": ["The remaining notes are on the crystal's structure and ground state.", "The magnetic order is undecided, since the lowest states are too close to rank with confidence."]}, "run_times": {"this_property": ["Our DFT code, r²SCAN+rVV10 single point with Bader charges (3 atoms, 3,468 k-points, spin-polarised): 40 s on 16 vCPUs (Intel Xeon)."]}}